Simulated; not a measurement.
{"formula": "La2NiPd4Ga3", "space_group": "P-4m2", "property": "Bader charges", "method": {"name": "r²SCAN, with Bader's analysis of the density", "program": "our DFT code", "known_error": "In our tests on over 100 crystals, our DFT code's and VASP's mean charges of an element differed by 0.01 e in the median, and by about 0.3 e at most, in perchlorates, where our DFT code's match a calculation with all the electrons."}, "notes": ["Sites are numbered by element in the order of the structure's list, and are given only where an element's atoms differ by 0.05 e or more.", "A Bader charge is not an oxidation state: in a salt it's usually smaller, and in an alloy it also counts how the atoms share the space.", "Our own script averages the atoms' charges, and gives any maximum of the density on a bond between two like atoms of a non-metal or metalloid to those atoms.", "Electrons between the atoms, as in an electride, count as an atom's unless the density has a maximum there."], "values": {"mean_charges_e": {"La": 1.6, "Ni": -0.18, "Pd": -0.87, "Ga": 0.16}, "charges_of_unlike_sites_e": {"Pd1": -0.74, "Pd2": -0.73, "Pd3": -1.01}, "mean_basin_volumes_Å3": {"La": 21.8, "Ni": 15.1, "Pd": 21.2, "Ga": 15.8}}, "structure": {"cell": {"a": 4.271, "c": 10.45}, "sites": [["La", "2g", 0, 0.5, 0.2382], ["Ni", "1a", 0, 0, 0], ["Pd", "1c", 0.5, 0.5, 0.5], ["Pd", "1d", 0, 0, 0.5], ["Pd", "2g", 0, 0.5, 0.8671], ["Ga", "1b", 0.5, 0.5, 0], ["Ga", "2g", 0, 0.5, 0.627]], "relaxed_in": "r²SCAN", "starting_structure": "a calculated one from the Alexandria database"}, "ground_state": {"method": "r²SCAN", "program": "our DFT code", "energy_above_hull_meV_per_atom": 64, "magnetic_order": "none"}, "run_times": {"this_property": ["Our DFT code, r²SCAN single point with Bader charges (10 atoms, 486 k-points): 65 s on 4 vCPUs (AMD EPYC)."]}}